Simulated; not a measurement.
{"formula": "Mg2Ni2In3", "space_group": "C2/m", "property": "relaxed structure and formation energy", "method": {"name": "r²SCAN", "program": "dft", "known_error": "On alloys and other crystals with few anions or none in our tests, it missed measured formation enthalpies by 0.05 eV per atom and volumes by 1.5% on average. Its competing phases and elements may have used any of our builds. Put on one zero, their energies agreed within 0.13 meV per atom in nine of ten, but about one magnetic run in fifty ended in another state."}, "notes": ["A learned potential took the relaxation's first steps, and DFT finished it. No distortion of lower symmetry was looked for, except any that an order of spins or orbitals brings, so the crystal may be unstable against one.", "The hull is built from a list of measured and predicted phases of these elements, in the same method. Most of those were relaxed by a learned potential and then loosely by DFT, which in a few left the potential's cell as it was.", "In our tests the cohesive energies of 22 transition metals missed by 0.4 eV per atom on average, and a compound carries its elements' errors in proportion.", "The states at the Fermi level are averaged over about 0.1 eV.", "A label such as In1 counts that element's sites, in the structure's order.", "The formation energy is relative to hcp Mg, ferromagnetic fcc Ni and tetragonal In.", "Our list of phases has no other structure of this formula, so none was compared."], "values": {"formation_energy_eV_per_atom": -0.174, "energy_above_hull_meV_per_atom": 29, "cohesive_energy_eV_per_atom": 3.02, "band_gap_eV": 0.0, "states_at_fermi_level_per_eV_per_atom": 0.3, "unenhanced_sommerfeld_coefficient_mJ_per_K2_per_mol_of_atoms": 0.71, "density_g_per_cm3": 6.49, "volume_Å3_per_atom": 18.67, "magnetic_order": "none", "dimensions_of_bonding": 3, "is_polar": false, "nearest_neighbours_Å": {"Ni–In": 2.54, "Mg–Ni": 2.75}, "neighbours": {"Mg": "4 Ni (1 at 2.75, 1 at 2.76 and 2 at 2.96 Å), 8 In at 3.07 to 3.48 Å and 2 Mg at 3.28 Å", "Ni": "5 In (2 at 2.54, 1 at 2.64 and 2 at 2.77 Å), 4 Mg (1 at 2.75, 1 at 2.76 and 2 at 2.96 Å) and 1 Ni at 2.90 Å", "In1": "4 Ni at 2.54 Å, 2 In at 2.96 Å and 6 Mg (2 at 3.07 and 4 at 3.14 Å)", "In2": "3 Ni (1 at 2.64 and 2 at 2.77 Å), 4 In (1 at 2.90, 2 at 2.94 and 1 at 2.96 Å) and 5 Mg (2 at 3.18, 1 at 3.22 and 2 at 3.48 Å)"}, "lowest_mixture_of_other_formulas": [{"formula": "MgNiIn", "space_group": "Fddd", "share_of_atoms": 0.571, "formation_energy_eV_per_atom": -0.218, "structure_is_from": "Alexandria"}, {"formula": "Ni2In3", "space_group": "P-3m1", "share_of_atoms": 0.238, "formation_energy_eV_per_atom": -0.223, "structure_is_from": "the Materials Project"}, {"formula": "MgIn", "space_group": "P4/mmm", "share_of_atoms": 0.191, "formation_energy_eV_per_atom": -0.136, "structure_is_from": "the Materials Project"}], "energy_above_that_mixture_meV_per_atom": 29}, "structure": {"cell": {"a": 9.693, "b": 4.185, "c": 6.939, "beta": 111.79}, "sites": [["Mg", "4i", 0.3415, 0, 0.1858], ["Ni", "4i", 0.3721, 0, 0.8072], ["In", "2a", 0, 0, 0], ["In", "4i", 0.1362, 0, 0.4593]], "relaxed_in": "r²SCAN", "before_relaxation": {"source": "a calculated one from the Alexandria database", "space_group": "C2/m", "cell": {"a": 9.848, "b": 4.19, "c": 7.039, "beta": 111.63}, "sites": [["Mg", "4i", 0.341, 0, 0.1842], ["Ni", "4i", 0.3692, 0, 0.8059], ["In", "2a", 0, 0, 0], ["In", "4i", 0.1348, 0, 0.4595]]}}, "notes_on_the_results": {"notes": ["The relaxed crystal is itself among the listed phases, one from Alexandria.", "No lower state came from starting with parallel spins."]}, "run_times": {"relaxation_and_ground_state": ["The learned potential PET-OMat, first guess at the structure, which DFT may not use (7 atoms): 9 s on 4 vCPUs (AMD EPYC).", "r²SCAN single point, 4 runs (7 atoms): from 9 s (72 k-points, spin-polarised) to 15 s (240 k-points, spin-polarised, light settings) on 4 vCPUs (AMD EPYC), summing to 45 s.", "r²SCAN single point (7 atoms, 720 k-points): 10 s on 16 vCPUs (AMD EPYC).", "r²SCAN relaxation, 2 runs (7 atoms): 11 s (288 k-points, 5 steps) and 15 s (720 k-points, 4 steps) on 16 vCPUs (AMD EPYC).", "r²SCAN single point with band energies (7 atoms, 400 k-points, bands at 472 k-points): 12 s on 16 vCPUs (AMD EPYC).", "Together these used 16 vCPU-minutes."]}}